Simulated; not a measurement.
{"formula": "CoPtO2", "space_group": "R-3m", "property": "surface energy and work function", "of": {"face": "(0 1 -1 2)", "termination": "O, with CoPt at 0.53 Å beneath it as cut"}, "method": {"name": "r²SCAN+U (U = 2.3 eV on Co) on a slab", "program": "dft", "known_error": "In our r²SCAN tests, work functions were 0.2 eV too low on average and up to 0.7 (37 faces of 16 crystals), and five elements' mean surface energies within 21% of measurement; compounds' are untested. No slab in those tests had a U."}, "notes": ["The slab has no spin, so any moment that Co would take up at the face is left out.", "The surface stress is rough: in our test on one face of a metal, it went from 0.8 to 1.9 N/m with the mesh and the thickness.", "The cut breaks 11.5 Co–O (1.90 Å) and 11.5 Pt–Pt (2.83 Å) bonds per nm², for the two new faces together.", "With a U, the d or f electrons at a face may have several states, and no other was sought.", "The values leave out spin–orbit coupling."], "caution": "The crystal's structure or ground state is in some doubt; see the notes after the results.", "structure": {"cell": {"a": 2.825, "c": 17.808}, "sites": [["Co", "3a", 0, 0, 0], ["Pt", "3b", 0, 0, 0.5], ["O", "6c", 0, 0, 0.3879]], "relaxed_in": "r²SCAN+U (U = 2.3 eV on Co)", "starting_structure": "a calculated one from the Materials Project", "slab": {"atoms": 28, "thickness_A": 16.5, "surface_cell": {"a": 2.83, "b": 6.16, "gamma": 90.0}}}, "values": {"surface_energy_J_per_m2": 1.63, "work_function_eV": 4.99, "tensile_surface_stress_averaged_over_directions_N_per_m": 1.6, "outer_atoms_move_out_from_slab_middle_A": {"O": -0.04}}, "ground_state": {"method": "r²SCAN+U", "program": "dft", "energy_above_hull_meV_per_atom": 0, "magnetic_order": "none"}, "notes_on_the_results": {"notes": ["The slab is bare and stoichiometric. A learned potential (PET-OMat) chose its cut and starting positions, from which r²SCAN+U relaxed it. A reconstruction may have been missed, and no other thickness was tried.", "The remaining notes are on the crystal's structure and ground state.", "The crystal comes out as a metal with its U, which suits insulators: a U favours moments, and an order of charges or orbitals that would open a gap can be missed."]}, "run_times": {"this_property": ["The learned potential PET-OMat, first guess at the structure, which DFT may not use (4 atoms): 8 s on 4 vCPUs (AMD EPYC).", "The learned potential PET-OMat, screening and relaxations of candidate slabs, 3 runs (at most 112 atoms): from 23 s (1 face) to 2.7 min (12 faces) on 16 vCPUs, summing to 3.7 min.", "r²SCAN+U relaxation in a fixed cell, 3 runs (cell with vacuum): from 73 s (12 atoms, 169 k-points, 4 steps) to 8.0 min (48 atoms, 42 k-points, 7 steps) on 16 vCPUs (AMD EPYC), summing to 14 min.", "r²SCAN+U single point, 3 runs: from 75 s (8 atoms, 2,430 k-points) to 14 min (48 atoms, 90 k-points, cell with vacuum) on 16 vCPUs (AMD EPYC), summing to 18 min.", "r²SCAN+U single point, 3 runs: from 62 s (4 atoms, 4,400 k-points) to 2.2 min (4 atoms, 5,040 k-points) on 4 vCPUs (AMD EPYC), summing to 5.0 min.", "Together these used 9.8 vCPU-hours.", "These runs were for 3 cuts of its faces together."]}}